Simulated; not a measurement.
{"series": "W on Si's site in different crystals", "what_changes": "the host, in order of its band gap", "about": "These values are gathered from the members' own records, and the series may have further members that aren't given here. A pair of members is compared in the methods that have both. The methods disagree on it if two put it in opposite orders, each by more than any stated margin, and it's otherwise too close to tell if one is within that margin. Signs are counted likewise. A percentage is null where the mean size is within the margin. Agreement between methods doesn't show that they're right.", "quantities": [{"quantity": "the donor level, at which it stops being positive, in eV below the conduction-band bottom", "methods_and_checks": ["Each member is one guest atom in a supercell at one k-point, corrected for the cell's size, and usually by a larger cell in r²SCAN, which in narrow gaps has four. With VASP its structures were searched for in PBEsol and relaxed in r²SCAN, with rVV10 where that is named. The hybrids HSE06 and DD-RSH-CAM, in our DFT code, start mainly from those and from each other's, and r²SCAN's levels are set against HSE06's band edges, so the three aren't independent. Spin–orbit coupling is left out. Where an element has several sites, members may be on different ones. A value that isn't settled is left out, and the members' own records have further doubts. On 104 measured levels r²SCAN was 14% of the gap off on average, which passed our mark. It missed on 3d metals on a site and in Ge. On 105 measured levels HSE06 was 13% of the gap off on average, which passed our mark. It missed on 3d metals on a site, on interstitials and in Ge. On 98 measured levels DD-RSH-CAM was 16% of the gap off on average, which passed our mark. It missed on 3d metals on a site, on interstitials, in Ge, on single acceptors, on interstitial hydrogen and on 3d metals. The tests of the method as it's run here weren't blind: the calculation, and our rules for which values count, were refined after results on those cases had been seen, though nothing was fitted to them. In earlier blind tests against measurement, all three passed our mark on hydrogen and missed it on single donors, and r²SCAN passed it on 3d metals and missed it on single acceptors. A level in the gap is never negative, so the tally of signs says nothing here."], "members": [{"member": "GeSi3 (P-4m2)", "note": "None was found in each method."}, {"member": "GeSi (F-43m)", "note": "None was found in HSE06 and DD-RSH-CAM. None is counted, though there may be one, in r²SCAN."}, {"member": "Si (Fd-3m)", "note": "None was found in HSE06 and DD-RSH-CAM. None is counted, though there may be one, in r²SCAN."}, {"member": "SiC (F-43m)", "r²SCAN": 0.35, "HSE06": 0.45, "DD-RSH-CAM": 0.61}, {"member": "SiC (P6_3mc)", "r²SCAN": 1.35, "HSE06": 1.46, "DD-RSH-CAM": 1.59}, {"member": "Si2CN4 (Aea2)", "r²SCAN": 3.03, "HSE06": 3.12, "DD-RSH-CAM": 4.14}, {"member": "ZrSiO4 (I4_1/amd)", "r²SCAN": 2.08, "HSE06": 2.1, "DD-RSH-CAM": 2.87}, {"member": "Si2ON2 (Cmc2_1)", "note": "HSE06 isn't given the part of the larger supercell's change that it has already gained.", "r²SCAN": 3.51, "HSE06": 3.61, "DD-RSH-CAM": 4.39}, {"member": "HfSiO4 (I4_1/amd)", "r²SCAN": 2.9, "HSE06": 2.83, "DD-RSH-CAM": 3.66}], "agreement": {"margin": 0.05, "all methods": {"on_each_member's_sign": {"agree": 6, "disagree": 0}, "on_each_pair's_order": {"agree": 15, "disagree": 0}}, "HSE06 against r²SCAN": {"on_each_member's_sign": {"agree": 6, "disagree": 0}, "on_each_pair's_order": {"agree": 15, "disagree": 0}, "mean_difference": 0.0583, "mean_absolute_difference_as_percent_of_the_mean_size": 3.7, "mean_absolute_difference_in_changes_between_members_as_percent_of_their_mean_size": 5.3}, "DD-RSH-CAM against r²SCAN": {"on_each_member's_sign": {"agree": 6, "disagree": 0}, "on_each_pair's_order": {"agree": 15, "disagree": 0}, "mean_difference": 0.673, "mean_absolute_difference_as_percent_of_the_mean_size": 30.6, "mean_absolute_difference_in_changes_between_members_as_percent_of_their_mean_size": 28.8}}}, {"quantity": "the acceptor level, at which it turns negative, in eV above the valence-band top", "methods_and_checks": ["Each member is one guest atom in a supercell at one k-point, corrected for the cell's size, and usually by a larger cell in r²SCAN, which in narrow gaps has four. With VASP its structures were searched for in PBEsol and relaxed in r²SCAN, with rVV10 where that is named. The hybrids HSE06 and DD-RSH-CAM, in our DFT code, start mainly from those and from each other's, and r²SCAN's levels are set against HSE06's band edges, so the three aren't independent. Spin–orbit coupling is left out. Where an element has several sites, members may be on different ones. A value that isn't settled is left out, and the members' own records have further doubts. On 104 measured levels r²SCAN was 14% of the gap off on average, which passed our mark. It missed on 3d metals on a site and in Ge. On 105 measured levels HSE06 was 13% of the gap off on average, which passed our mark. It missed on 3d metals on a site, on interstitials and in Ge. On 98 measured levels DD-RSH-CAM was 16% of the gap off on average, which passed our mark. It missed on 3d metals on a site, on interstitials, in Ge, on single acceptors, on interstitial hydrogen and on 3d metals. The tests of the method as it's run here weren't blind: the calculation, and our rules for which values count, were refined after results on those cases had been seen, though nothing was fitted to them. In earlier blind tests against measurement, all three passed our mark on hydrogen and missed it on single donors, and r²SCAN passed it on 3d metals and missed it on single acceptors. A level in the gap is never negative, so the tally of signs says nothing here."], "members": [{"member": "GeSi3 (P-4m2)", "r²SCAN": 0.83, "HSE06": 0.85, "DD-RSH-CAM": 0.83}, {"member": "GeSi (F-43m)", "note": "None was found in DD-RSH-CAM.", "r²SCAN": 1.05, "HSE06": 1.06}, {"member": "Si (Fd-3m)", "r²SCAN": 1.09, "HSE06": 1.08, "DD-RSH-CAM": 1.07}, {"member": "SiC (F-43m)", "note": "None was found in each method."}, {"member": "SiC (P6_3mc)", "note": "None was found in r²SCAN.", "HSE06": 3.13, "DD-RSH-CAM": 3.24}, {"member": "Si2CN4 (Aea2)", "r²SCAN": 4.33, "HSE06": 4.36, "DD-RSH-CAM": 5.22}, {"member": "ZrSiO4 (I4_1/amd)", "r²SCAN": 5.47, "HSE06": 5.43, "DD-RSH-CAM": 6.3}, {"member": "Si2ON2 (Cmc2_1)", "note": "It is (0/−2) in DD-RSH-CAM. HSE06 isn't given the part of the larger supercell's change that it has already gained.", "r²SCAN": 4.78, "HSE06": 4.92, "DD-RSH-CAM": 6.23}, {"member": "HfSiO4 (I4_1/amd)", "r²SCAN": 5.53, "HSE06": 5.55, "DD-RSH-CAM": 6.51}], "agreement": {"margin": 0.05, "all methods": {"on_each_member's_sign": {"agree": 8, "disagree": 0}, "on_each_pair's_order": {"agree": 26, "disagree": 0, "too_close_to_tell": 1}}, "r²SCAN against HSE06": {"on_each_member's_sign": {"agree": 7, "disagree": 0}, "on_each_pair's_order": {"agree": 20, "disagree": 0, "too_close_to_tell": 1}, "mean_difference": -0.0243, "mean_absolute_difference_as_percent_of_the_mean_size": 1.2, "mean_absolute_difference_in_changes_between_members_as_percent_of_their_mean_size": 2.4}, "DD-RSH-CAM against HSE06": {"on_each_member's_sign": {"agree": 7, "disagree": 0}, "on_each_pair's_order": {"agree": 21, "disagree": 0}, "mean_difference": 0.583, "mean_absolute_difference_as_percent_of_the_mean_size": 16.4, "mean_absolute_difference_in_changes_between_members_as_percent_of_their_mean_size": 27.2}}}, {"quantity": "formation energy from the elements at 0 K, with the Fermi level in mid-gap, in eV", "methods_and_checks": ["The guest comes from its element at 0 K, and any atom that it replaces returns to its own, so no compound limits their chemical potentials. The Fermi level is in the middle of HSE06's gap, and each method has its own lowest charge there. The elements have r²SCAN's structures and magnetic orders in each method, but for weak moments and moves worth under 0.05 eV, and any change that r²SCAN found in a larger supercell is added in each. Unless it's noted otherwise, the r²SCAN and rev-vdW-DF2 values are VASP's, shifted by our DFT code's difference from it on single points in r²SCAN. The HSE06 value comes from the same code and supercells as its levels, with no dispersion forces. The rev-vdW-DF2 value comes from single points in VASP on r²SCAN's structures and spins, at each charge within 0.5 eV of the lowest in r²SCAN. HSE06's and rev-vdW-DF2's formation energies haven't been checked against measurements."], "members": [{"member": "GeSi3 (P-4m2)", "note": "HSE06's value rests on elemental W, and a hybrid is poorly suited to a metal with partly filled d bands.", "r²SCAN": 3.48, "HSE06": 3.73, "rev-vdW-DF2": 3.65}, {"member": "GeSi (F-43m)", "note": "HSE06's value rests on elemental W, and a hybrid is poorly suited to a metal with partly filled d bands.", "r²SCAN": 3.6, "HSE06": 3.87, "rev-vdW-DF2": 3.88}, {"member": "Si (Fd-3m)", "note": "HSE06's value rests on elemental W, and a hybrid is poorly suited to a metal with partly filled d bands.", "r²SCAN": 3.6, "HSE06": 3.84, "rev-vdW-DF2": 3.8}, {"member": "SiC (F-43m)", "note": "HSE06's value rests on elemental W, and a hybrid is poorly suited to a metal with partly filled d bands.", "r²SCAN": 3.59, "HSE06": 4.03, "rev-vdW-DF2": 3.71}, {"member": "SiC (P6_3mc)", "note": "HSE06's value rests on elemental W, and a hybrid is poorly suited to a metal with partly filled d bands.", "r²SCAN": 4.25, "HSE06": 4.49, "rev-vdW-DF2": 4.41}, {"member": "Si2CN4 (Aea2)", "note": "HSE06's value rests on elemental W, and a hybrid is poorly suited to a metal with partly filled d bands.", "r²SCAN": 4.69, "HSE06": 4.74, "rev-vdW-DF2": 4.8}, {"member": "ZrSiO4 (I4_1/amd)", "note": "HSE06's value rests on elemental W, and a hybrid is poorly suited to a metal with partly filled d bands. The shift of VASP's values is 0.47 eV downwards.", "r²SCAN": 4.71, "HSE06": 4.88, "rev-vdW-DF2": 4.71}, {"member": "Si2ON2 (Cmc2_1)", "note": "HSE06's value rests on elemental W, and a hybrid is poorly suited to a metal with partly filled d bands. The shift of VASP's values is 0.22 eV downwards. HSE06 isn't given the part of the larger supercell's change that it has already gained.", "r²SCAN": 5.28, "HSE06": 5.3, "rev-vdW-DF2": 5.32}, {"member": "HfSiO4 (I4_1/amd)", "note": "HSE06's value rests on elemental W, and a hybrid is poorly suited to a metal with partly filled d bands. The shift of VASP's values is 0.28 eV downwards.", "r²SCAN": 5.55, "HSE06": 5.71, "rev-vdW-DF2": 5.63}], "agreement": {"margin": 0.1, "all methods": {"on_each_member's_sign": {"agree": 9, "disagree": 0}, "on_each_pair's_order": {"agree": 31, "disagree": 1, "too_close_to_tell": 4}}, "HSE06 against r²SCAN": {"on_each_member's_sign": {"agree": 9, "disagree": 0}, "on_each_pair's_order": {"agree": 32, "disagree": 0, "too_close_to_tell": 4}, "mean_difference": 0.204, "mean_absolute_difference_as_percent_of_the_mean_size": 4.7, "mean_absolute_difference_in_changes_between_members_as_percent_of_their_mean_size": 15.5}, "rev-vdW-DF2 against r²SCAN": {"on_each_member's_sign": {"agree": 9, "disagree": 0}, "on_each_pair's_order": {"agree": 31, "disagree": 0, "too_close_to_tell": 5}, "mean_difference": 0.129, "mean_absolute_difference_as_percent_of_the_mean_size": 3.0, "mean_absolute_difference_in_changes_between_members_as_percent_of_their_mean_size": 11.0}}}]}